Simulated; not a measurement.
{"formula": "NaBaBSe3", "space_group": "C2/m", "property": "relaxed structure and formation energy", "method": {"name": "r²SCAN+rVV10", "program": "dft"}, "notes": ["A learned potential took the relaxation's first steps, and DFT finished it. No distortion of lower symmetry was looked for, except any that an order of spins or orbitals brings, so the crystal may be unstable against one.", "The hull is built from a list of measured and predicted phases of these elements, in the same method. Most of those were relaxed by a learned potential and then loosely by DFT, which in a few left the potential's cell as it was.", "A label such as Na1 counts that element's sites, in the structure's order.", "Our list of phases has no other structure of this formula, so none was compared.", "The gap in r²SCAN+rVV10 is typically 20 to 30% too narrow, by our tests."], "structure": {"cell": {"a": 12.069, "b": 7.046, "c": 7.553, "beta": 104.93}, "sites": [["Na", "2a", 0, 0, 0], ["Na", "2c", 0, 0, 0.5], ["Ba", "4i", 0.3368, 0, 0.2757], ["B", "4i", 0.3324, 0, 0.7486], ["Se", "4i", 0.1931, 0, 0.8345], ["Se", "8j", 0.0994, 0.2635, 0.3016]], "relaxed_in": "r²SCAN+rVV10", "before_relaxation": {"source": "a guess, made by putting other elements into another crystal's structure, and relaxing or resizing it with learned potentials", "space_group": "C2/m", "cell": {"a": 12.133, "b": 7.081, "c": 7.647, "beta": 104.94}, "sites": [["Na", "2a", 0, 0, 0], ["Na", "2c", 0, 0, 0.5], ["Ba", "4i", 0.3352, 0, 0.2766], ["B", "4i", 0.3322, 0, 0.7485], ["Se", "4i", 0.1948, 0, 0.8361], ["Se", "8j", 0.0999, 0.2648, 0.3028]]}}, "values": {"formation_energy_eV_per_atom": -1.261, "energy_above_hull_meV_per_atom": 0, "cohesive_energy_eV_per_atom": 4.22, "band_gap_eV": 2.07, "gap_is_direct": false, "least_direct_gap_eV": 2.31, "density_g_per_cm3": 4.37, "volume_Å3_per_atom": 25.86, "magnetic_order": "none", "dimensions_of_bonding": 3, "is_polar": false, "nearest_neighbours_Å": {"B–Se": 1.94, "Na–Se": 2.84, "Ba–Se": 3.34}, "neighbours": {"Na1": "6 Se (2 at 2.91 and 4 at 2.94 Å) [NaSe₆ octahedron, angles 78 to 102°]", "Na2": "6 Se (4 at 2.84 and 2 at 2.96 Å) [NaSe₆ octahedron, angles 82 to 98°]", "Ba": "9 Se at 3.34 to 3.62 Å", "B": "3 Se (2 at 1.94 and 1 at 1.95 Å)", "Se1": "1 B at 1.95 Å, 2 Na at 2.91 and 2.96 Å and 3 Ba (1 at 3.34 and 2 at 3.62 Å)", "Se2": "1 B at 1.94 Å, 2 Na at 2.84 and 2.94 Å and 3 Ba (1 at 3.46, 1 at 3.51 and 1 at 3.54 Å)"}, "shortest_distances_of_other_pairs_Å": {"Ba–B": 3.59, "Na–Na": 3.78}, "lowest_mixture_of_other_formulas": [{"formula": "Ba7B4Se13", "space_group": "C2/c", "share_of_atoms": 0.571, "formation_energy_eV_per_atom": -1.538, "structure_is_from": "the Materials Project"}, {"formula": "Na3BSe3", "space_group": "C2/c", "share_of_atoms": 0.361, "formation_energy_eV_per_atom": -0.954, "structure_is_by_analogy": true}, {"formula": "Na3B5Se9", "space_group": "I4_1/acd", "share_of_atoms": 0.068, "formation_energy_eV_per_atom": -0.543, "structure_is_from": "the Materials Project"}], "energy_above_that_mixture_meV_per_atom": -1}, "notes_on_the_results": {"notes": ["Through its 6 Se, Na1 shares faces with 2 Na and 2 Ba, edges with 4 Ba, and corners with 4 Ba and 6 B. Through its 6 Se, Na2 shares faces with 2 Na and 4 Ba, edges with 2 Ba, and corners with 2 Ba and 6 B. Through its 9 Se, Ba shares faces with 3 Na and 1 Ba, edges with 3 Na, 4 Ba and 4 B, and corners with 3 Na, 6 Ba and 1 B. Through its 3 Se, B shares edges with 4 Ba, and corners with 6 Na and 1 Ba.", "The formation energy is relative to bcc Na, bcc Ba, α-rhombohedral B and trigonal Se.", "The relaxed crystal is itself among the listed phases, one built by analogy with a form of NaBaBS₃.", "No moments survive from a start with parallel spins.", "The band gap is indirect, from a point near k = (0.11, 0, −0.2) to the zone-boundary point k = (1, 0, −0.5). The least direct gap lies at a point near k = (0.29, 0, −0.43). Here k is in the reciprocal axes of the conventional cell."], "on_the_method": {"known_error": "On compounds with a large volume per atom in our tests, it missed measured formation enthalpies by 0.06 eV per atom and volumes by 1.7% on average. Its competing phases and elements may have used any of our builds. Put on one zero, their energies agreed within 0.13 meV per atom in nine of ten, but about one magnetic run in fifty ended in another state."}}, "run_times": {"relaxation_and_ground_state": ["The learned potential PET-MAD, first guess at the structure, which DFT may not use (12 atoms): 13 s on 4 vCPUs (Intel Xeon).", "r²SCAN+rVV10 single point (12 atoms, 36 k-points, spin-polarised): 10 s on 4 vCPUs (AMD EPYC).", "r²SCAN+rVV10 single point (12 atoms, 135 k-points): 11 s on 16 vCPUs (Intel Xeon).", "r²SCAN+rVV10 relaxation (12 atoms, 36 k-points, 6 steps): 6 s on 16 vCPUs (Intel Xeon).", "r²SCAN+rVV10 single point with band energies, 2 runs (12 atoms, 36 k-points): 9 s (bands at 38 k-points) and 14 s (bands at 76 k-points) on 16 vCPUs (Intel Xeon).", "r²SCAN+rVV10 single point with band energies (12 atoms, 36 k-points, bands at 11 k-points): 7 s on 4 vCPUs (AMD EPYC).", "Together these used 13 vCPU-minutes."]}}